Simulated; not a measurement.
{"material": "amorphous SiO₂/largely crystalline HfO₂ with an oxide layer of 50% Sc and 50% Ta, at 10.9×10¹⁴ cations/cm²", "family": "thinner and thicker dipole layers between amorphous silica and largely crystalline hafnia", "design": {"dopant": "Ta", "codopant": "Sc", "share": 50, "cations": 12}, "added_cations_1e14_per_cm2": {"Sc": 5.44, "Ta": 5.44}, "method": "Learned potentials made this structure. NEP89 quenched the two films, and PET-MAD relaxed them, and then, with every mass set to 25 u, melted the middle of the stack at 5000 K, held it at 3200 K for 4.5 ps, cooled it to 1400 K in 9 ps and then to 100 K, and relaxed it. r²SCAN at 500 eV (PAW, Γ point, dipole correction) then relaxed it for up to 12 steps, towards 0.12 eV/Å. Atoms tagged 0 stayed where the potentials put them, and those tagged 2 moved as one body. The undoped stacks' and crystalline oxides' values were calculated beforehand in the DFT code, with the same PAW files. A threshold shift is the vacuum step of a blank, which is the same stack with a layer of HfO₂, less this stack's. The blank's layer has as many cations as this one. What HSE06 adds to the blank is taken from a blank with eight. No cell was tested for whether bonds still join the silica to the hafnia.", "check_against_measurements": "At this dose the method failed its check. With La, Al and Y, mean shifts from the blank were 0.37 V off, where predicting no shift gives 0.29, though the three came out in the measured order. From the stack with no layer, which wasn't the check's zero, they were 0.20 V off. The measured values were interpolated or scaled from other doses, and the other elements and quantities are unchecked at this one. Measured with Sc alone, in other stacks: −0.05 V for a whole film of its oxide, with fixed charge taken out (Adachi et al., ECS Transactions 11(4), 157, 2007). Measured with Ta alone, in other stacks: about +0.1 V from a cap of unknown dose (Sato et al., VLSI Symposium 2008).", "limits": "There is no silicon channel, gate metal or fixed charge, and the layer was put at the interface by hand. The potentials have no explicit long-range electrostatics. PET-MAD's energies favour large dipoles more than r²SCAN's do, so it probably exaggerates differences between layers. The slab's free faces can set its gap. The melt's height is fixed by an assumed volume for each oxide, which the added thickness mostly repeats.", "note": "This is one small glass. Its step scatters from glass to glass by 0.6 to 1.2 V, depending on the layer, so only the mean of many is a prediction. A state's shares are as the DFT code divides it among the atoms, and another division would give other shares.", "zero_of_the_shifts": "The blank only adds HfO₂ to HfO₂, which should shift nothing, yet its vacuum step lies 0.41 ± 0.05 V from that of the stack with no layer, for an unknown cause. So the zero of these shifts is unsure by about that much, and those from the blank were mostly more negative than the measured ones. This layer's mean shift is negative from the blank and positive from the stack with no layer, so the calculation doesn't show which way it moves a threshold.", "threshold_shift_of_all_cells_V": {"mean": -0.111, "standard_error": 0.075, "cells": 128, "mean_from_the_stack_with_no_layer": 0.299}, "r2SCAN": {"vacuum_step_hafnia_less_silica_eV": -2.078, "slab_gap_eV": 3.8, "highest_filled_state_shares": {"O": 0.95, "Si": 0.03, "Hf": 0.0, "Sc": 0.01, "Ta": 0.01}, "lowest_empty_state_shares": {"O": 0.34, "Si": 0.0, "Hf": 0.13, "Sc": 0.06, "Ta": 0.47}, "threshold_shift_V": 0.935, "largest_force_left_eV_per_angstrom": 0.103, "dopants": {"Sc": {"effective_coordination_number": 4.79, "oxygen_bond_angstrom": 2.058, "share_of_its_oxygens_on_Si": 0.14, "share_of_its_oxygens_on_Hf": 0.54}, "Ta": {"effective_coordination_number": 4.48, "oxygen_bond_angstrom": 1.917, "share_of_its_oxygens_on_Si": 0.1, "share_of_its_oxygens_on_Hf": 0.52}}, "Si_O_Si_bridges": 46, "oxygens_on_one_Si": 5, "O_O_bonds": 0}, "structure_from_the_learned_potentials": {"cell_angstrom": [10.5, 10.5, 31.0], "elements": "O O O O O O Si O Si Si Si O O O O O Si Si Si O O O O O O Si Si Si O O O Si O O O O Si O O O O Si O O O O Si Si O O Si Si O O Si O O O O O Si Si Si Si O O O Si O O O Si O O Hf O O Hf O Hf O O O Hf O Hf O O O O Hf O Hf Hf Hf Hf O O O O O O Hf O O O Hf O Hf O O O O Hf O O Hf Hf O O O Hf O O Hf O Hf O O O Hf Hf O O O Hf Hf O O O O Hf O O O Sc Ta O O O Ta O O O O O O O O Sc O Sc Ta O Ta O Sc O O Sc O Ta O O Ta O O Sc O O", "tags": "101110011011010001010010011000100001011110010000100011110011111001010101211122122221221112212111211211222111121122221212211221122111221221112221111111111111111111111111111111111111", "positions_angstrom": [[7.908, 2.482, 10.211], [5.072, 6.774, 6.638], [6.406, 5.213, 8.965], [7.842, 4.489, 11.747], [0.943, 8.385, 12.141], [7.881, 7.636, 6.3], [1.552, 8.604, 6.643], [6.922, 9.189, 12.526], [4.86, 5.249, 9.551], [4.148, 9.952, 6.475], [7.927, 10.226, 11.67], [4.637, 7.73, 13.014], [2.979, 3.093, 6.545], [3.356, 2.616, 12.324], [3.766, 5.393, 8.367], [9.77, 1.144, 8.732], [4.413, 2.364, 6.776], [6.011, 8.333, 13.671], [8.202, 1.289, 9.136], [4.501, 4.051, 10.538], [1.189, 4.68, 8.126], [5.832, 3.13, 6.468], [1.646, 0.48, 12.238], [2.469, 7.542, 7.507], [9.342, 5.638, 5.579], [0.992, 6.852, 11.649], [3.226, 0.983, 12.043], [9.357, 4.074, 6.026], [6.7, 7.83, 8.492], [0.802, 9.751, 7.506], [5.182, 6.673, 10.36], [0.252, 5.694, 8.988], [4.373, 0.968, 5.928], [9.897, 6.681, 7.987], [2.63, 5.498, 6.044], [7.988, 6.799, 10.591], [3.447, 0.871, 8.929], [9.497, 10.09, 12.087], [0.649, 9.859, 10.07], [6.029, 2.969, 12.502], [1.089, 6.626, 10.037], [7.42, 2.819, 6.748], [1.883, 1.278, 8.746], [4.465, 5.02, 12.995], [0.444, 3.66, 5.938], [4.423, 2.023, 8.364], [1.805, 4.212, 6.67], [0.62, 0.262, 8.746], [8.892, 4.987, 14.675], [3.784, 10.035, 8.068], [9.432, 7.019, 6.447], [6.34, 7.835, 6.914], [4.301, 0.311, 12.991], [9.699, 4.862, 9.884], [6.684, 6.709, 9.642], [2.367, 6.308, 12.298], [8.34, 2.939, 5.34], [7.462, 1.465, 7.681], [6.774, 7.122, 14.378], [3.676, 0.664, 10.503], [4.587, 3.665, 12.116], [8.888, 5.523, 11.128], [3.694, 6.434, 13.229], [3.541, 6.37, 7.092], [8.438, 3.956, 7.424], [7.82, 10.398, 10.024], [2.795, 9.296, 5.77], [7.648, 2.806, 11.834], [5.598, 9.187, 6.35], [7.363, 1.132, 12.237], [0.24, 7.899, 5.903], [0.563, 9.881, 11.676], [7.737, 3.051, 23.642], [8.818, 4.966, 21.94], [2.208, 6.466, 21.534], [6.054, 6.612, 19.803], [7.736, 10.052, 23.642], [3.898, 1.297, 24.139], [3.868, 3.015, 20.185], [1.233, 6.546, 25.234], [7.781, 1.299, 25.599], [10.265, 6.548, 23.84], [10.264, 3.048, 23.842], [7.352, 3.128, 21.574], [2.528, 4.797, 25.61], [1.233, 3.046, 25.235], [8.881, 8.302, 22.005], [6.332, 1.351, 21.51], [8.839, 1.223, 22.017], [7.78, 4.799, 25.597], [6.488, 3.046, 25.229], [6.295, 8.246, 21.814], [9.15, 4.797, 24.127], [2.338, 3.016, 21.534], [4.837, 8.266, 20.332], [7.467, 10.026, 21.552], [0.087, 1.297, 25.655], [1.146, 8.266, 21.686], [8.842, 3.057, 20.264], [5.341, 1.296, 25.66], [3.626, 1.212, 21.948], [8.842, 10.023, 20.059], [1.234, 10.046, 25.235], [0.086, 4.798, 25.656], [2.487, 6.55, 23.653], [4.599, 4.564, 18.26], [7.972, 3.326, 18.296], [6.268, 4.841, 21.564], [0.748, 2.808, 17.801], [10.263, 10.046, 23.844], [3.563, 6.513, 20.012], [5.411, 8.665, 17.79], [5.011, 10.047, 23.847], [6.487, 6.546, 25.228], [2.528, 1.3, 25.611], [5.34, 8.296, 25.66], [4.841, 1.146, 20.093], [9.151, 1.297, 24.127], [1.097, 1.322, 21.78], [2.486, 3.051, 23.652], [7.738, 6.551, 23.642], [7.473, 6.602, 21.468], [9.693, 4.63, 18.308], [2.528, 8.299, 25.609], [3.9, 8.296, 24.137], [8.441, 6.915, 17.092], [10.181, 8.399, 20.301], [5.34, 4.796, 25.66], [7.78, 8.298, 25.596], [4.838, 1.065, 18.065], [2.241, 10.078, 21.538], [10.067, 1.246, 20.378], [0.086, 8.296, 25.657], [5.011, 3.047, 23.847], [5.142, 1.34, 15.61], [6.488, 10.046, 25.229], [9.151, 8.297, 24.126], [10.434, 10.469, 16.277], [1.155, 4.73, 21.791], [6.893, 4.383, 16.893], [5.012, 6.546, 23.845], [3.898, 4.796, 24.138], [2.486, 10.053, 23.653], [0.872, 10.143, 19.901], [0.095, 8.348, 18.21], [10.2, 4.678, 20.449], [10.193, 6.535, 17.773], [7.248, 1.89, 17.228], [7.853, 9.704, 17.158], [8.566, 7.144, 19.758], [4.851, 10.138, 16.645], [5.655, 9.437, 14.868], [3.902, 3.842, 15.642], [3.628, 8.274, 21.985], [1.923, 1.351, 17.798], [0.905, 2.99, 19.872], [0.739, 6.297, 16.336], [6.394, 3.269, 19.597], [9.54, 1.701, 18.33], [5.99, 0.835, 13.859], [9.899, 2.668, 15.994], [1.336, 10.008, 17.523], [4.813, 4.892, 20.013], [3.11, 9.687, 16.562], [8.693, 0.694, 16.448], [0.596, 6.436, 19.834], [5.242, 2.93, 16.932], [9.078, 2.75, 12.875], [3.634, 4.825, 21.916], [7.326, 8.326, 18.352], [7.923, 0.806, 14.815], [2.421, 4.882, 15.616], [10.1, 6.077, 12.117], [3.172, 6.43, 14.791], [9.898, 3.55, 14.341], [6.178, 9.842, 19.936], [1.897, 4.342, 17.336], [7.446, 5.878, 15.681], [3.605, 9.971, 20.019], [1.229, 4.086, 14.339]]}, "structure_after_r2SCAN": {"cell_angstrom": [10.5, 10.5, 31.0], "elements": "O O O O O O Si O Si Si Si O O O O O Si Si Si O O O O O O Si Si Si O O O Si O O O O Si O O O O Si O O O O Si Si O O Si Si O O Si O O O O O Si Si Si Si O O O Si O O O Si O O Hf O O Hf O Hf O O O Hf O Hf O O O O Hf O Hf Hf Hf Hf O O O O O O Hf O O O Hf O Hf O O O O Hf O O Hf Hf O O O Hf O O Hf O Hf O O O Hf Hf O O O Hf Hf O O O O Hf O O O Sc Ta O O O Ta O O O O O O O O Sc O Sc Ta O Ta O Sc O O Sc O Ta O O Ta O O Sc O O", "tags": "101110011011010001010010011000100001011110010000100011110011111001010101211122122221221112212111211211222111121122221212211221122111221221112221111111111111111111111111111111111111", "positions_angstrom": [[7.881, 2.494, 10.166], [5.072, 6.774, 6.638], [6.418, 5.194, 8.927], [7.848, 4.47, 11.757], [0.936, 8.369, 12.14], [7.881, 7.636, 6.3], [1.552, 8.604, 6.643], [6.882, 9.163, 12.416], [4.875, 5.216, 9.524], [4.148, 9.952, 6.475], [7.922, 10.197, 11.601], [4.617, 7.662, 12.894], [2.979, 3.093, 6.545], [3.374, 2.548, 12.29], [3.766, 5.393, 8.367], [9.77, 1.144, 8.732], [4.413, 2.364, 6.776], [6.015, 8.22, 13.512], [8.202, 1.289, 9.136], [4.52, 3.99, 10.481], [1.189, 4.68, 8.126], [5.832, 3.13, 6.468], [1.612, 0.47, 12.223], [2.469, 7.542, 7.507], [9.342, 5.638, 5.579], [0.973, 6.838, 11.643], [3.204, 0.923, 12.019], [9.357, 4.074, 6.026], [6.7, 7.83, 8.492], [0.802, 9.751, 7.506], [5.193, 6.63, 10.343], [0.252, 5.694, 8.988], [4.373, 0.968, 5.928], [9.897, 6.681, 7.987], [2.63, 5.498, 6.044], [7.981, 6.776, 10.572], [3.447, 0.871, 8.929], [9.476, 10.054, 12.054], [0.646, 9.838, 10.056], [6.038, 2.943, 12.46], [1.079, 6.628, 10.034], [7.42, 2.819, 6.748], [1.883, 1.278, 8.746], [4.456, 4.967, 12.909], [0.444, 3.66, 5.938], [4.423, 2.023, 8.364], [1.805, 4.212, 6.67], [0.62, 0.262, 8.746], [9.062, 4.807, 14.603], [3.784, 10.035, 8.068], [9.432, 7.019, 6.447], [6.34, 7.835, 6.914], [4.244, 0.186, 12.951], [9.7, 4.849, 9.878], [6.682, 6.683, 9.615], [2.328, 6.258, 12.293], [8.34, 2.939, 5.34], [7.462, 1.465, 7.681], [6.851, 6.986, 14.077], [3.673, 0.621, 10.49], [4.591, 3.602, 12.056], [8.88, 5.506, 11.114], [3.688, 6.373, 13.165], [3.541, 6.37, 7.092], [8.438, 3.956, 7.424], [7.824, 10.381, 9.97], [2.795, 9.296, 5.77], [7.637, 2.778, 11.783], [5.598, 9.187, 6.35], [7.327, 1.093, 12.151], [0.24, 7.899, 5.903], [0.548, 9.856, 11.657], [7.559, 2.899, 23.348], [8.672, 4.815, 21.641], [2.076, 6.322, 21.228], [5.957, 6.439, 19.494], [7.558, 9.9, 23.349], [3.72, 1.145, 23.846], [3.793, 2.868, 19.939], [1.055, 6.394, 24.941], [7.603, 1.147, 25.306], [10.087, 6.396, 23.547], [10.086, 2.896, 23.549], [7.229, 3.037, 21.28], [2.35, 4.645, 25.317], [1.055, 2.894, 24.941], [8.717, 8.142, 21.712], [6.201, 1.289, 21.209], [8.69, 1.078, 21.737], [7.602, 4.646, 25.304], [6.31, 2.894, 24.935], [6.149, 8.085, 21.485], [8.972, 4.645, 23.833], [2.207, 2.868, 21.238], [4.703, 8.114, 19.984], [7.317, 9.905, 21.265], [-0.091, 1.144, 25.361], [0.975, 8.101, 21.414], [8.745, 2.898, 19.986], [5.163, 1.144, 25.367], [3.464, 1.032, 21.664], [8.706, 9.886, 19.796], [1.056, 9.894, 24.941], [-0.092, 4.646, 25.363], [2.309, 6.398, 23.36], [4.458, 4.424, 17.971], [7.918, 3.23, 18.016], [6.096, 4.721, 21.355], [0.704, 2.603, 17.533], [10.085, 9.894, 23.55], [3.443, 6.366, 19.713], [5.237, 8.431, 17.733], [4.833, 9.894, 23.554], [6.309, 6.393, 24.934], [2.35, 1.148, 25.318], [5.162, 8.143, 25.366], [4.668, 0.934, 19.875], [8.973, 1.145, 23.834], [0.956, 1.163, 21.501], [2.308, 2.899, 23.358], [7.56, 6.398, 23.348], [7.313, 6.451, 21.186], [9.654, 4.469, 18.008], [2.35, 8.147, 25.315], [3.722, 8.144, 23.844], [8.391, 6.709, 16.761], [10.022, 8.249, 20.031], [5.162, 4.644, 25.366], [7.602, 8.146, 25.303], [4.768, 0.922, 17.866], [2.084, 9.893, 21.251], [9.938, 1.095, 20.115], [-0.092, 8.143, 25.363], [4.834, 2.894, 23.554], [5.119, 1.148, 15.457], [6.31, 9.893, 24.936], [8.973, 8.144, 23.833], [10.296, 10.189, 16.187], [1.017, 4.575, 21.526], [6.828, 4.234, 16.59], [4.834, 6.394, 23.552], [3.72, 4.644, 23.845], [2.308, 9.9, 23.359], [0.726, 9.97, 19.624], [-0.01, 8.167, 17.961], [10.093, 4.512, 20.176], [10.156, 6.362, 17.491], [7.189, 1.753, 17.026], [7.554, 9.536, 16.997], [8.439, 6.968, 19.456], [4.839, 9.96, 16.499], [5.668, 9.241, 14.767], [3.929, 3.658, 15.383], [3.466, 8.121, 21.675], [1.855, 1.135, 17.579], [0.813, 2.834, 19.606], [0.792, 6.151, 16.133], [6.358, 3.36, 19.299], [9.46, 1.55, 18.071], [5.978, 0.662, 13.729], [9.962, 2.398, 15.739], [1.31, 9.782, 17.338], [4.699, 4.738, 19.723], [3.107, 9.524, 16.351], [8.582, 0.449, 16.327], [0.494, 6.268, 19.557], [5.199, 2.769, 16.72], [9.101, 2.638, 12.721], [3.48, 4.686, 21.613], [7.19, 7.913, 18.007], [7.903, 0.595, 14.664], [2.476, 4.732, 15.451], [10.08, 6.072, 12.106], [3.252, 6.338, 14.749], [10.023, 3.367, 14.156], [5.966, 9.785, 19.759], [1.889, 4.113, 17.115], [7.446, 5.637, 15.321], [3.405, 9.786, 19.702], [1.333, 3.953, 14.135]]}, "run_times": ["melt and quench of 2 cells with the learned potential PET-MAD, 64 runs (180 atoms): 2,666 to 7,675 s each on 4 vCPUs (AMD EPYC, Intel Xeon).", "r²SCAN relaxation, 128 runs (180 atoms): 144 to 955 s each on 16 vCPUs (AMD EPYC, Intel Xeon).", "HSE06 single point, 4 runs (180 atoms): 532 to 933 s each on 16 vCPUs (AMD EPYC)."]}